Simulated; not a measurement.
{"material": "amorphous SiO₂/largely crystalline HfO₂ with an oxide layer of 50% Ba and 50% La, at 3.6×10¹⁴ cations/cm²", "family": "thinner and thicker dipole layers between amorphous silica and largely crystalline hafnia", "design": {"dopant": "La", "codopant": "Ba", "share": 50, "cations": 4}, "added_cations_1e14_per_cm2": {"Ba": 1.81, "La": 1.81}, "method": "Learned potentials made this structure. NEP89 quenched the two films, and PET-MAD relaxed them, and then, with every mass set to 25 u, melted the middle of the stack at 5000 K, held it at 3200 K for 4.5 ps, cooled it to 1400 K in 9 ps and then to 100 K, and relaxed it. r²SCAN at 500 eV (PAW, Γ point, dipole correction) then relaxed it for up to 12 steps, towards 0.12 eV/Å. Atoms tagged 0 stayed where the potentials put them, and those tagged 2 moved as one body. The undoped stacks' and crystalline oxides' values were calculated beforehand in the DFT code, with the same PAW files. A threshold shift is the vacuum step of a blank, which is the same stack with a layer of HfO₂, less this stack's. The blank's layer has as many cations as this one. What HSE06 adds to the blank is taken from a blank with eight. No cell was tested for whether bonds still join the silica to the hafnia.", "check_against_measurements": "At this dose the method failed its check. With La, Al and Y, mean shifts from the blank were 0.165 V off, where predicting no shift gives 0.166, though the three came out in the measured order. From the stack with no layer, which wasn't the check's zero, they were 0.05 V off. The measured values were interpolated or scaled from other doses, and the other elements and quantities are unchecked at this one. No measured shift was compared for Ba. Measured with La alone, in other stacks: −55 mV for each 10¹⁴/cm² (Suarez-Segovia et al., IEEE Electron Device Letters), and −0.35 V from a cap of unknown dose (Sato et al., VLSI Symposium 2008).", "limits": "There is no silicon channel, gate metal or fixed charge, and the layer was put at the interface by hand. The potentials have no explicit long-range electrostatics. PET-MAD's energies favour large dipoles more than r²SCAN's do, so it probably exaggerates differences between layers. The slab's free faces can set its gap. The melt's height is fixed by an assumed volume for each oxide, which the added thickness mostly repeats.", "note": "This is one small glass. Its step scatters from glass to glass by 0.6 to 1.2 V, depending on the layer, so only the mean of many is a prediction. A state's shares are as the DFT code divides it among the atoms, and another division would give other shares.", "zero_of_the_shifts": "The blank only adds HfO₂ to HfO₂, which should shift nothing, yet its vacuum step lies 0.21 ± 0.05 V from that of the stack with no layer, for an unknown cause. So the zero of these shifts is unsure by about that much, and those from the blank were mostly more negative than the measured ones.", "threshold_shift_of_all_cells_V": {"mean": -0.642, "standard_error": 0.069, "cells": 128, "mean_from_the_stack_with_no_layer": -0.429}, "r2SCAN": {"vacuum_step_hafnia_less_silica_eV": -1.491, "slab_gap_eV": 3.846, "highest_filled_state_shares": {"O": 0.94, "Si": 0.02, "Hf": 0.03, "La": 0.01, "Ba": 0.0}, "lowest_empty_state_shares": {"O": 0.4, "Si": 0.0, "Hf": 0.6, "La": 0.0, "Ba": 0.0}, "threshold_shift_V": 0.117, "largest_force_left_eV_per_angstrom": 0.116, "dopants": {"Ba": {"effective_coordination_number": 5.93, "oxygen_bond_angstrom": 2.698, "share_of_its_oxygens_on_Si": 0.54, "share_of_its_oxygens_on_Hf": 0.54}, "La": {"effective_coordination_number": 4.45, "oxygen_bond_angstrom": 2.382, "share_of_its_oxygens_on_Si": 0.6, "share_of_its_oxygens_on_Hf": 0.4}}, "Si_O_Si_bridges": 43, "oxygens_on_one_Si": 10, "O_O_bonds": 0}, "structure_from_the_learned_potentials": {"cell_angstrom": [10.5, 10.5, 28.0], "elements": "O O O O Si O Si O O O O O Si O O Si Si Si O Si Si O O O Si O Si O O Si O O O Si O O O O O Si Si O O Si O O O O O Si Si O O O O O O Si Si O Si O O O Si Si O O Si O O Si O Hf Hf O O O O O O O O O O O O Hf O O Hf Hf O O O Hf Hf O O Hf O Hf Hf O Hf Hf Hf Hf O O Hf O Hf O O O O O O O O O O Hf O O O O Hf Hf Hf Hf O O O O Hf O Hf O O Hf O O O O O La O Ba La Ba O", "tags": "010011110010000101000110111100010010000011101100100010111111000110101101212112222211122112221222111211121121112222121111211121222112122222212111111111111", "positions_angstrom": [[7.958, 3.794, 7.694], [6.026, 8.552, 10.097], [5.118, 6.359, 5.394], [9.864, 5.05, 6.143], [2.922, 9.69, 9.594], [0.574, 2.82, 9.608], [2.992, 3.29, 11.38], [7.557, 9.409, 11.886], [9.252, 0.925, 7.846], [0.346, 1.408, 5.713], [4.488, 2.698, 11.582], [6.62, 9.999, 7.708], [1.799, 3.466, 8.657], [5.679, 4.941, 7.483], [5.818, 0.955, 5.535], [10.414, 7.299, 12.387], [1.825, 1.175, 6.39], [7.964, 0.482, 11.673], [1.164, 7.209, 6.601], [4.845, 2.131, 6.086], [5.746, 4.946, 5.85], [6.375, 3.376, 9.78], [6.801, 1.576, 11.994], [1.703, 10.051, 6.396], [1.086, 1.429, 10.32], [6.626, 4.199, 12.278], [7.005, 7.953, 11.218], [6.375, 7.211, 12.453], [5.318, 7.782, 7.724], [0.31, 5.913, 7.175], [3.46, 8.271, 6.049], [1.333, 10.001, 12.636], [8.858, 8.914, 8.875], [5.643, 9.071, 8.657], [2.975, 8.884, 10.983], [2.117, 8.838, 8.474], [7.311, 4.863, 5.386], [4.976, 3.59, 5.334], [1.847, 2.175, 7.678], [2.095, 8.552, 6.876], [9.322, 7.464, 9.505], [1.73, 2.144, 11.686], [8.054, 0.673, 10.076], [9.296, 1.217, 6.216], [9.758, 5.909, 12.868], [2.962, 3.704, 9.751], [4.357, 10.012, 8.975], [9.771, 6.56, 8.2], [8.01, 6.991, 10.345], [6.4, 3.652, 8.167], [5.002, 7.804, 6.124], [8.697, 2.614, 5.64], [10.389, 7.574, 10.736], [8.28, 0.032, 5.667], [10.497, 0.246, 10.092], [9.32, 0.636, 12.622], [1.526, 7.341, 12.671], [9.177, 0.006, 9.145], [10.413, 10.127, 13.451], [9.815, 8.581, 13.279], [6.719, 10.214, 6.071], [3.318, 1.574, 5.812], [5.481, 2.404, 7.596], [8.652, 3.104, 14.5], [8.25, 2.064, 15.638], [8.514, 4.124, 6.198], [2.402, 0.696, 9.774], [6.064, 8.851, 5.446], [6.102, 3.01, 11.379], [7.614, 7.918, 18.343], [1.253, 4.799, 7.908], [2.387, 8.746, 12.505], [6.227, 2.455, 20.842], [8.814, 9.507, 18.612], [7.691, 2.452, 22.235], [10.077, 4.074, 18.763], [7.547, 4.186, 18.836], [0.974, 5.955, 20.846], [0.974, 9.459, 20.842], [0.976, 2.458, 20.852], [8.949, 9.468, 20.645], [3.738, 7.709, 22.601], [4.824, 0.696, 18.995], [6.264, 7.571, 15.186], [10.065, 6.053, 17.057], [6.544, 4.2, 22.664], [3.701, 9.469, 20.646], [0.781, 0.559, 16.98], [1.142, 4.339, 15.09], [3.736, 4.207, 22.612], [5.114, 7.703, 21.136], [7.696, 5.952, 22.234], [5.689, 4.452, 15.21], [1.299, 7.708, 22.654], [8.952, 2.456, 20.653], [5.108, 0.705, 21.134], [5.93, 4.29, 17.164], [5.107, 9.559, 16.956], [7.544, 0.626, 18.48], [10.358, 0.708, 21.137], [2.294, 4.283, 18.627], [6.034, 7.551, 17.086], [3.504, 9.463, 18.483], [6.549, 7.703, 22.66], [3.43, 6.008, 18.584], [5.974, 0.875, 17.248], [7.696, 9.457, 22.231], [3.255, 2.44, 18.514], [10.12, 0.747, 18.94], [1.674, 2.426, 17.041], [2.446, 5.955, 22.231], [6.223, 9.454, 20.846], [2.445, 2.456, 22.24], [8.984, 4.207, 22.608], [2.284, 7.764, 18.903], [1.292, 0.705, 22.663], [9.54, 1.899, 16.698], [2.086, 6.157, 16.909], [2.074, 9.336, 16.886], [7.289, 2.711, 16.884], [8.983, 0.704, 22.609], [10.068, 7.704, 19.067], [4.779, 4.255, 18.964], [8.649, 5.919, 18.486], [6.541, 0.705, 22.66], [2.309, 0.622, 18.602], [3.734, 0.708, 22.608], [1.295, 4.209, 22.666], [10.361, 7.708, 21.132], [8.691, 2.514, 18.562], [0.863, 7.742, 17.47], [10.36, 4.204, 21.14], [7.284, 5.841, 16.981], [8.951, 5.958, 20.648], [8.988, 7.709, 22.602], [3.703, 5.953, 20.648], [2.445, 9.46, 22.23], [3.701, 2.46, 20.654], [5.108, 4.201, 21.139], [4.678, 6.034, 17.024], [6.225, 5.951, 20.849], [0.94, 4.416, 17.062], [4.826, 7.74, 18.959], [0.243, 0.291, 14.884], [7.277, 0.744, 15.484], [4.67, 2.415, 17.048], [2.524, 4.401, 12.418], [7.268, 5.541, 13.969], [10.009, 9.324, 17.057], [5.734, 9.578, 13.879], [0.22, 3.717, 13.274], [3.466, 5.904, 14.379], [3.511, 8.611, 13.6]]}, "structure_after_r2SCAN": {"cell_angstrom": [10.5, 10.5, 28.0], "elements": "O O O O Si O Si O O O O O Si O O Si Si Si O Si Si O O O Si O Si O O Si O O O Si O O O O O Si Si O O Si O O O O O Si Si O O O O O O Si Si O Si O O O Si Si O O Si O O Si O Hf Hf O O O O O O O O O O O O Hf O O Hf Hf O O O Hf Hf O O Hf O Hf Hf O Hf Hf Hf Hf O O Hf O Hf O O O O O O O O O O Hf O O O O Hf Hf Hf Hf O O O O Hf O Hf O O Hf O O O O O La O Ba La Ba O", "tags": "010011110010000101000110111100010010000011101100100010111111000110101101212112222211122112221222111211121121112222121111211121222112122222212111111111111", "positions_angstrom": [[7.958, 3.794, 7.694], [6.014, 8.566, 10.092], [5.118, 6.359, 5.394], [9.864, 5.05, 6.143], [2.922, 9.692, 9.585], [0.578, 2.825, 9.613], [2.968, 3.314, 11.353], [7.561, 9.381, 11.855], [9.252, 0.925, 7.846], [0.346, 1.408, 5.713], [4.468, 2.767, 11.62], [6.62, 9.999, 7.708], [1.799, 3.466, 8.657], [5.679, 4.941, 7.483], [5.818, 0.955, 5.535], [10.363, 7.365, 12.356], [1.825, 1.175, 6.39], [7.904, 0.467, 11.62], [1.164, 7.209, 6.601], [4.845, 2.131, 6.086], [5.746, 4.946, 5.85], [6.353, 3.372, 9.769], [6.718, 1.536, 11.94], [1.703, 10.051, 6.396], [1.086, 1.423, 10.314], [6.701, 4.189, 12.219], [6.985, 7.934, 11.189], [6.266, 7.197, 12.37], [5.318, 7.782, 7.724], [0.31, 5.913, 7.175], [3.46, 8.271, 6.049], [1.265, 10.048, 12.519], [8.858, 8.914, 8.875], [5.643, 9.071, 8.657], [2.977, 8.89, 10.977], [2.117, 8.838, 8.474], [7.311, 4.863, 5.386], [4.976, 3.59, 5.334], [1.847, 2.175, 7.678], [2.095, 8.552, 6.876], [9.302, 7.465, 9.489], [1.744, 2.138, 11.669], [8.011, 0.661, 10.031], [9.296, 1.217, 6.216], [9.679, 5.985, 12.803], [2.981, 3.694, 9.723], [4.357, 10.012, 8.975], [9.771, 6.56, 8.2], [7.987, 6.975, 10.311], [6.4, 3.652, 8.167], [5.002, 7.804, 6.124], [8.697, 2.614, 5.64], [10.358, 7.626, 10.715], [8.28, 0.032, 5.667], [10.478, 0.261, 10.084], [9.267, 0.683, 12.533], [1.468, 7.388, 12.64], [9.167, 0.003, 9.137], [10.363, 10.197, 13.356], [9.787, 8.641, 13.266], [6.719, 10.214, 6.071], [3.318, 1.574, 5.812], [5.481, 2.404, 7.596], [8.534, 3.199, 14.328], [8.095, 2.158, 15.447], [8.514, 4.124, 6.198], [2.394, 0.694, 9.754], [6.064, 8.851, 5.446], [6.087, 3.019, 11.365], [7.439, 8.03, 18.13], [1.253, 4.799, 7.908], [2.321, 8.794, 12.467], [6.024, 2.576, 20.616], [8.633, 9.628, 18.386], [7.488, 2.574, 22.008], [9.883, 4.198, 18.541], [7.352, 4.302, 18.622], [0.77, 6.077, 20.619], [0.771, 9.581, 20.615], [0.773, 2.58, 20.625], [8.746, 9.59, 20.418], [3.535, 7.83, 22.374], [4.642, 0.822, 18.769], [6.172, 7.738, 15.014], [9.876, 6.169, 16.822], [6.341, 4.322, 22.438], [3.498, 9.591, 20.419], [0.628, 0.69, 16.816], [0.987, 4.417, 14.903], [3.533, 4.328, 22.385], [4.911, 7.825, 20.909], [7.493, 6.074, 22.007], [5.532, 4.55, 15.015], [1.096, 7.829, 22.428], [8.749, 2.578, 20.426], [4.905, 0.827, 20.908], [5.746, 4.398, 16.958], [4.94, 9.676, 16.741], [7.358, 0.743, 18.27], [10.155, 0.83, 20.91], [2.104, 4.412, 18.421], [5.864, 7.668, 16.884], [3.326, 9.582, 18.257], [6.346, 7.825, 22.434], [3.237, 6.134, 18.359], [5.797, 0.987, 17.036], [7.493, 9.578, 22.004], [3.08, 2.569, 18.295], [9.935, 0.858, 18.738], [1.517, 2.552, 16.85], [2.243, 6.077, 22.004], [6.02, 9.576, 20.619], [2.242, 2.578, 22.013], [8.78, 4.329, 22.382], [2.092, 7.883, 18.677], [1.089, 0.827, 22.437], [9.372, 1.998, 16.515], [1.906, 6.274, 16.689], [1.91, 9.462, 16.685], [7.125, 2.828, 16.66], [8.78, 0.826, 22.383], [9.887, 7.824, 18.832], [4.581, 4.367, 18.747], [8.472, 6.036, 18.257], [6.338, 0.827, 22.434], [2.133, 0.744, 18.412], [3.531, 0.83, 22.381], [1.092, 4.331, 22.439], [10.158, 7.83, 20.906], [8.5, 2.637, 18.353], [0.685, 7.866, 17.232], [10.157, 4.326, 20.914], [7.113, 5.946, 16.757], [8.748, 6.08, 20.422], [8.785, 7.831, 22.375], [3.5, 6.075, 20.422], [2.242, 9.582, 22.003], [3.498, 2.582, 20.427], [4.905, 4.323, 20.913], [4.511, 6.15, 16.814], [6.022, 6.073, 20.622], [0.762, 4.541, 16.856], [4.634, 7.864, 18.741], [0.196, 0.429, 14.743], [7.15, 0.823, 15.3], [4.502, 2.53, 16.83], [2.421, 4.461, 12.301], [7.209, 5.636, 13.9], [9.831, 9.455, 16.837], [5.595, 9.727, 13.702], [0.111, 3.75, 13.084], [3.355, 5.984, 14.225], [3.397, 8.691, 13.608]]}, "run_times": ["melt and quench of 2 cells with the learned potential PET-MAD, 64 runs (153 atoms): 1,863 to 4,908 s each on 4 vCPUs (AMD EPYC, Intel Xeon).", "r²SCAN relaxation, 128 runs (153 atoms): 119 to 816 s each on 16 vCPUs (AMD EPYC, Intel Xeon).", "HSE06 single point, 4 runs (153 atoms): 329 to 444 s each on 16 vCPUs (AMD EPYC)."]}